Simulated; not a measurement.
{"formula": "Sc4C2Se", "space_group": "Cmcm", "property": "magnetic ground state among collinear orders", "method": {"name": "r²SCAN", "program": "dft", "known_error": "On metals with no moment on V to Ni or in an f shell in our tests, it told rightly whether a magnet has a net moment or is an antiferromagnet in 4 of 7, gave moments to 7 of 18 that have no magnetic order, and made weak magnets' moments several times too large. Its competing phases and elements may have used any of our builds. Put on one zero, their energies agreed within 0.13 meV per atom in nine of ten, but about one magnetic run in fifty ended in another state."}, "notes": ["The moments are spins alone, and a site's is that within a sphere whose radius is about 0.4 of its atom's shortest bond.", "A label such as Sc2 counts that element's sites, in the structure's order."], "caution": "Some of these results are doubtful; see the notes after them.", "structure": {"cell": {"a": 3.461, "b": 11.291, "c": 11.551}, "sites": [["Sc", "4a", 0, 0, 0], ["Sc", "4c", 0, 0.4271, 0.25], ["Sc", "8f", 0, 0.2582, 0.6051], ["C", "8f", 0, 0.3657, 0.0612], ["Se", "4c", 0, 0.1092, 0.25]], "relaxed_in": "r²SCAN", "starting_structure": "a calculated one from the Alexandria database"}, "values": {"magnetic_order": "antiferromagnetic", "kind_of_order_is_decided_in_this_method": true, "net_moment_μB_per_formula_unit": 0.0, "site_moments_μB": {"Sc2": [0.15, -0.15], "Sc3": [0.08, -0.08]}, "list_of_orders": [{"order": "the ground state's order", "energy_meV_per_magnetic_atom": -6.8}, {"order": "parallel spins", "energy_meV_per_magnetic_atom": 0}, {"order": "no moments", "energy_meV_per_magnetic_atom": 22}]}, "ground_state": {"method": "r²SCAN", "program": "dft", "energy_above_hull_meV_per_atom": 24}, "notes_on_the_results": {"notes": ["By their coarse meshes of k-points, the list's energies can be several meV off.", "Spins are parallel out to 3.46 Å, and opposed in all of the Sc2–Sc3 pairs at 3.93 Å and in none at 4.52 Å. The spins form (010) layers 1.6 to 2.0 Å apart, three up and three down. The pairs that Se bridges at over 140° are Sc–Se–Sc at 5.24 Å (143°), all opposed. Only some starts reach its moments, and DFT often gives such a metal moments that the real one lacks, so this one's may not be real.", "This is the lowest state found from seven collinear starts. The list's distances and energies, per magnetic atom, are from rougher runs with fewer k-points, on the structure relaxed from parallel spins. With the two compared states relaxed and with the full k-points, this state lies 6.5 meV per magnetic atom below parallel spins. Most of the moment lies outside the spheres of the atoms that count as magnetic, so these energies aren't couplings between those atoms' spins. The atoms that count as magnetic here are 3/4 of the Sc."]}}